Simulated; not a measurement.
{"formula": "CuMg6ZnO8", "space_group": "P4/mmm", "property": "magnetic ground state among collinear orders", "method": {"name": "r²SCAN", "program": "dft", "known_error": "On oxides and halides that come out as metals without a U in our tests, it told rightly whether a magnet has a net moment or is an antiferromagnet in 25 of 44, and gave moments to 32 of 38 that have no magnetic order. Its competing phases and elements may have used one too. Put on one zero, their energies agreed within 0.13 meV per atom in nine of ten, but about one magnetic run in fifty ended in another state."}, "notes": ["The moments are spins alone, and a site's is that within a sphere whose radius is about 0.4 of its atom's shortest bond.", "A label such as O2 counts that element's sites, in the structure's order.", "Without a U, r²SCAN can turn an insulating oxide or halide with moments into a metal.", "r²SCAN can give a metal moments that are too large, or that the real one lacks, and can choose the wrong order."], "caution": "Some of these results are doubtful; see the notes after them.", "structure": {"cell": {"a": 4.22, "c": 8.397}, "sites": [["Cu", "1a", 0, 0, 0], ["Mg", "1c", 0.5, 0.5, 0], ["Mg", "1d", 0.5, 0.5, 0.5], ["Mg", "4i", 0, 0.5, 0.248], ["Zn", "1b", 0, 0, 0.5], ["O", "2e", 0, 0.5, 0.5], ["O", "2f", 0, 0.5, 0], ["O", "2g", 0, 0, 0.2481], ["O", "2h", 0.5, 0.5, 0.25]], "relaxed_in": "r²SCAN", "starting_structure": "a calculated one from the Materials Project"}, "values": {"magnetic_order": "antiferromagnetic", "kind_of_order_is_decided_in_this_method": false, "net_moment_μB_per_formula_unit": 0.0, "site_moments_μB": {"Cu": [0.63, -0.63], "O2": [0.11, -0.11], "O3": [0.07, -0.07]}, "list_of_orders": [{"order": "the ground state's order (spins opposed in none of the Cu–Cu pairs at 4.22 Å and all at 8.40 Å)", "energy_meV_per_magnetic_atom": -4.4}, {"order": "spins opposed in 1/4 of the Cu–Cu pairs at 4.22 Å and none at 8.40 Å", "energy_meV_per_magnetic_atom": -1.3}, {"order": "parallel spins", "energy_meV_per_magnetic_atom": 0}, {"order": "spins opposed in half of the Cu–Cu pairs at 4.22 Å and all at 8.40 Å (0.4 μB on Cu)", "energy_meV_per_magnetic_atom": 39}, {"order": "spins opposed in all of the Cu–Cu pairs at 4.22 Å and none at 8.40 Å (0.3 μB on Cu)", "energy_meV_per_magnetic_atom": 65}]}, "ground_state": {"method": "r²SCAN", "program": "dft", "energy_above_hull_meV_per_atom": 30}, "notes_on_the_results": {"notes": ["By their coarse meshes of k-points, the list's energies can be several meV off.", "Learned potentials relaxed some other structures of this formula and put them higher, and DFT didn't calculate them, so one may still be lower.", "The magnetic order is undecided, since the lowest states are too close to rank with confidence. One of them has a net moment of 1.0 μB per formula unit, and the values are for another. Spins are parallel out to 5.97 Å, and opposed in all of the Cu–Cu pairs at 8.40 Å and in none at 8.44 Å. The spins form alternating (001) layers, 8.4 Å apart. The pairs that O bridges at over 140° are Cu–O–Cu at 4.22 Å (180°), all parallel.", "This is the lowest state found from eight collinear starts. The list's distances and energies, per Cu, are from rougher runs with fewer k-points, on the structure relaxed from parallel spins. With the full k-points, and relaxed only where that promised a gain, this state lies 3.8 meV per Cu below parallel spins. Relaxing this order promised next to no gain, so its structure is the one to which the parallel start relaxed. The list leaves out further states, from +42 up.", "The Cu ions lie on a symmetry axis and, by a rough count from the net moment, may have their d level partly filled, and no run started from a Jahn–Teller distortion that alternates from ion to ion. So r²SCAN could have missed a gap that needs such a distortion, or an order of the orbitals or charges.", "The ground state's Fermi level lies about 1.2 eV below a gap of about 1.1 eV, with 2 holes between them for every 32 atoms."]}}